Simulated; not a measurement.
{"formula": "TlNb(AsO4)2", "space_group": "P-3m1", "property": "band gap", "method": {"name": "HSE06, without phonons or spin–orbit coupling, but for the values that name the coupling", "program": "dft", "known_error": "In our tests on 25 oxides of early transition metals to which it gave 2 to 4 eV, HSE06 missed the measured gap, mostly an edge of absorption, by 0.4 eV on average, and was usually too wide."}, "notes": ["The change that spin–orbit coupling makes to the gap is from HSE06 made self-consistent with it."], "values": {"band_gap_eV": 3.85, "gap_type": "indirect", "valence_top_at": "L", "conduction_bottom_at": "A", "least_direct_gap_eV": 4.14, "least_direct_gap_at": "L", "band_gap_with_spin_orbit_eV": 3.84, "least_direct_gap_with_spin_orbit_eV": 4.13}, "structure": {"cell": {"a": 5.431, "c": 7.982}, "sites": [["Tl", "1a", 0, 0, 0], ["Nb", "1b", 0, 0, 0.5], ["As", "2d", "1/3", "2/3", 0.2698], ["O", "2d", "1/3", "2/3", 0.0663], ["O", "6i", 0.1675, 0.8325, 0.3547]], "relaxed_in": "r²SCAN", "starting_structure": "a calculated one from the Alexandria database"}, "ground_state": {"method": "r²SCAN", "program": "dft", "energy_above_hull_meV_per_atom": 38, "band_gap_eV": 3.01, "band_gap_with_spin_orbit_eV": 3.0, "magnetic_order": "none"}, "run_times": {"this_property": ["HSE06 single point with band energies, 2 runs (12 atoms): 9 s (18 k-points, bands at 1 k-point) and 20 s (36 k-points, bands at 3 k-points) on 16 vCPUs (Intel Xeon).", "HSE06+SOC single point with band energies (12 atoms, 18 k-points, bands at 1 k-point): 69 s on 16 vCPUs (Intel Xeon).", "Together these used 26 vCPU-minutes."]}}